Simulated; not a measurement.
{"formula": "La6Y5Mg", "space_group": "Immm", "property": "magnetic ground state among collinear orders", "method": {"name": "r²SCAN", "program": "dft", "known_error": "On metals with no moment on V to Ni or in an f shell in our tests, it told rightly whether a magnet has a net moment or is an antiferromagnet in 4 of 7, gave moments to 7 of 18 that have no magnetic order, and made weak magnets' moments several times too large. Its competing phases and elements may have used any of our builds. Put on one zero, their energies agreed within 0.13 meV per atom in nine of ten, but about one magnetic run in fifty ended in another state."}, "notes": ["The moments are spins alone, and a site's is that within a sphere whose radius is about 0.4 of its atom's shortest bond.", "A label such as La1 counts that element's sites, in the structure's order."], "caution": "Some of these results are doubtful; see the notes after them.", "values": {"magnetic_order": "antiferromagnetic", "kind_of_order_is_decided_in_this_method": true, "net_moment_μB_per_formula_unit": 0.0, "site_moments_μB": {"La1": [0.09, -0.09], "La2": [0.04, -0.04]}, "list_of_orders": [{"order": "the ground state's order (spins opposed in all of the La1–La1 pairs at 5.02 Å and none at 5.26 Å)", "energy_meV_per_magnetic_atom": -89}, {"order": "spins opposed in none of the La1–La1 pairs at 5.02 Å, 2/3 of the Y2–Y2 pairs at 5.25 Å and all of the La1–La1 pairs at 5.26 Å", "energy_meV_per_magnetic_atom": -28}, {"order": "spins opposed in half of the La1–La1 pairs at 5.02 Å, 2/3 of the Y2–Y2 pairs at 5.25 Å and all of the La1–La1 pairs at 5.26 Å (0.2 μB on La)", "energy_meV_per_magnetic_atom": -18.3}, {"order": "no moments", "energy_meV_per_magnetic_atom": 0}]}, "structure": {"cell": {"a": 5.358, "b": 9.72, "c": 16.151}, "sites": [["La", "4g", 0, 0.2569, 0], ["La", "8l", 0, 0.2425, 0.3354], ["Y", "2b", 0, 0.5, 0.5], ["Y", "4i", 0, 0, 0.1632], ["Y", "4j", 0.5, 0, 0.3259], ["Mg", "2c", 0.5, 0.5, 0]], "relaxed_in": "r²SCAN", "starting_structure": "a calculated one from the Alexandria database"}, "ground_state": {"method": "r²SCAN", "program": "dft", "energy_above_hull_meV_per_atom": 51}, "notes_on_the_results": {"notes": ["By their coarse meshes of k-points, the list's energies can be several meV off.", "Spins are opposed in all of the La1–La1 pairs at 4.73 Å and in all at 4.99 Å. The spins form alternating (011) layers, 4.0 to 4.3 Å apart. Only some starts reach its moments, and DFT often gives such a metal moments that the real one lacks, so this one's may not be real.", "This is the lowest state found from 12 collinear starts. The list's distances and energies, per magnetic atom, are from rougher runs with fewer k-points, on the structure relaxed from parallel spins. With the two compared states relaxed and with the full k-points, this state lies 105 meV per magnetic atom below the state without moments. The list leaves out further states, from −15.8 up. The atoms that count as magnetic here are 1/3 of the La."]}}